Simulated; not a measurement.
{"formula": "CsTlTcF6", "space_group": "P4_2nm", "property": "orbital make-up of the electronic states", "method": {"name": "r²SCAN, with Löwdin's projections of the states", "program": "our DFT code", "known_error": "In our tests on 61 crystals, our DFT code and VASP agreed within 0.05 eV on a centre and 1 point on a share nine times in ten, but another choice of orbitals often changes a share by 10 to 60% of itself, and typically moves a centre by 0.1 eV, or by 0.3 for an early metal's d and 0.7 for a metal's p."}, "notes": ["Our DFT code projects the states on free atoms' orbitals, made orthogonal by Löwdin's method, and our own script averages over energy, so counts and shares are approximate.", "A shell's centre is the mean energy of the middle 80% of its filled states, over all its element's atoms, and its marks are the means around their 10% and 90% points. Its count includes its share of the bonds, so a formally empty shell has one too.", "What a shell has below the lowest energy that is counted, as in the 2s bands of N, O and F, is left out, so its count can be short.", "Energies are from the valence-band top, and states are counted down to −12 eV, or −17 for Cs 5p and Tl 6s. A shell may have gaps between its marks, so its centre is a mean and needn't be a level. Weight in a distant band can pull a mark far out, and the centre too.", "The shares of the highest filled and the lowest empty state are means over any states that are degenerate with them. Those within 0.3 eV can differ, since a flatter band nearby can outweigh that state.", "The rest of the states lies in shells that aren't named, such as most elements' outer s, or in no orbital, as between the atoms. Most metals' empty p shells aren't projected on, so their neighbours' counts and shares take in part of that weight.", "The empty d shell of Cs isn't projected on, so the other atoms' shares take in part of that weight.", "These states are calculated without spin–orbit coupling, which would split Cs 5p and Tl 6p.", "The remaining notes are on the crystal's structure and ground state.", "r²SCAN can choose the wrong magnetic order, or give one to a crystal that really has none."], "caution": "The crystal's structure or ground state is in some doubt; see the notes after the results.", "values": {"filled_shells": {"Cs 5p": {"electrons_per_atom": 5.9, "centre_eV": -6.67, "lower_mark_eV": -7.0, "upper_mark_eV": -4.8}, "Tl 6s": {"electrons_per_atom": 1.9, "centre_eV": -3.19, "lower_mark_eV": -5.8, "upper_mark_eV": -2.0}, "Tl 6p": {"electrons_per_atom": 0.3, "centre_eV": -4.52, "lower_mark_eV": -6.8, "upper_mark_eV": -2.2}, "Tc 4d": {"electrons_per_atom": 4.5, "centre_eV": -3.16, "lower_mark_eV": -6.2, "upper_mark_eV": 0.0}, "F 2p": {"electrons_per_atom": 5.6, "centre_eV": -3.98, "lower_mark_eV": -5.8, "upper_mark_eV": -2.7}}, "shares_within_0.3_eV_of_the_valence_band_top_percent": {"Tc 4d": 64, "F 2p": 33, "Tl 6p": 1, "the rest": 2}, "shares_within_0.3_eV_of_the_conduction_band_bottom_percent": {"Tc 4d": 81, "F 2p": 16, "Tl 6p": 2, "the rest": 1}, "shares_of_the_highest_filled_state_percent": {"Tc 4d": 61, "F 2p": 34, "Tl 6s": 2, "the rest": 2}, "shares_of_the_lowest_empty_state_percent": {"Tc 4d": 82, "F 2p": 14, "Tl 6p": 4, "the rest": 1}, "other_spins_edge_below_the_valence_band_top_eV": 1.96, "other_spins_edge_above_the_conduction_band_bottom_eV": 0.99, "top_and_bottom_have_opposite_spins": true}, "structure": {"cell": {"a": 5.761, "c": 12.02}, "sites": [["Cs", "2a", 0, 0, 0], ["Tl", "2a", 0, 0, 0.3252], ["Tc", "2a", 0, 0, 0.667], ["F", "4c", 0.1602, 0.1602, 0.5477], ["F", "4c", 0.1699, 0.1699, 0.7818], ["F", "4c", 0.2611, 0.2611, 0.1713]], "relaxed_in": "r²SCAN", "starting_structure": "a calculated one from the Alexandria database"}, "ground_state": {"method": "r²SCAN", "program": "our DFT code", "energy_above_hull_meV_per_atom": 59, "magnetic_order": "ferromagnetic", "kind_of_order_is_decided_in_this_method": false}, "notes_on_the_results": {"notes": ["The highest energy at which Cs 5p holds most of the states is −6.66 eV, and the next band begins 0.30 eV above that.", "The remaining notes are on the crystal's structure and ground state.", "The magnetic order is undecided, since the lowest states are too close to rank with confidence.", "The gap depends on the order: in r²SCAN and on the same k-points, another state, with opposed spins and no net moment, has a gap that is 0.05 eV wider.", "Without a U, the gap in r²SCAN of a compound with moments on an open d shell can be several times too narrow."]}, "run_times": {"this_property": ["Our DFT code, r²SCAN single point with density of states (18 atoms, 75 k-points, 500-point k-mesh for the density of states, spin-polarised): 1.7 min on 16 vCPUs (Intel Xeon)."]}}